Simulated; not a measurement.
{"film": "amorphous In–Ga–Zn oxide (In:Ga:Zn = 2:1:2)", "defect": "one added H", "method": "Plane-wave PAW DFT in VASP 6.6.1, with the potentials In_d, Ga_d_GW, Zn, O and H, at 450 eV, in a periodic amorphous cell of about 72 metal atoms, made self-consistent at the one k-point (¼, ¼, ¼). Each run begins with a rough one in PBEsol, which in a charged cell gives a BRMIX warning, as it starts from neutral atoms. Every run is a single point at a structure that r²SCAN relaxed in our DFT code, in a cell that a learned potential had quenched. A defect's structure is a minimum from a search about one site. It needn't be the lowest there, nor its charge the stable one. The cell has one defect for about 100 O, and a uniform background cancels any charge. Its O are matched to the perfect film's by the least movement, which also names any vacant site, and a distance from the defect is from the nearest of that site and its H. r²SCAN and LAK are meta-GGAs, and HSE06 is a screened hybrid. A shift is a core electron's binding energy, as XPS sees it, less its element's mean in the perfect cell. An initial-state shift has no hole, and is that of the depth of r²SCAN's 1s level, for the metals too. A shift with the hole comes from the cost in total energy of taking an electron from one atom's O 1s, In 3d, Ga 2p or Zn 2p shell and out of the cell, while the valence electrons relax, without spin, and the atoms and the other core electrons are held. That cost less the 1s level's depth is set against its mean over eight O, or two atoms of that metal, drawn at random from the perfect cell, and the difference is added to the initial-state shift. A defect's cell is aligned with the perfect one on the levels of the half of the atoms that lie furthest from the defect. The atoms described are any hydroxyl's O, the nearest metal to any H on metal and, where electrons are trapped, the nearby metal or pair of metals whose spheres gain most s electrons in r²SCAN. Beside an H, those must also match the metals that hold the electrons in our DFT code. If that leaves no O or no metal, the most changed one is added, which is that within 4 Å whose 1s level the defect moves most, up or down. In, Ga and Zn count as bonded to O within 2.65, 2.35 and 2.5 Å, and to H within 2.45, 2.2 and 2.25, and H to O within 1.3.", "film's_making": "The film is modelled by 7 cubic, periodic and stoichiometric cells of 161 atoms, with no surface and no hydrogen of their own. A learned potential cooled each from a melt, at 10 K/ps from 1,900 to 700 K, at no pressure. 1 more of this film's cells was dropped for beginning to crystallise. r²SCAN relaxed the cells to zero pressure, though a cube keeps a shear stress of about 1 GPa, and aged them: it put a vacancy (neutral, and +2) or a proton at each O, or a hydride beside each metal atom, relaxed, undid that and relaxed again, and kept any form that was over 0.04 eV lower with no O–O or metal–metal bond. A wider search can still find lower ones. A sputtered or ALD film isn't made so, and its structure may differ.", "known_errors": "An initial-state shift can have the wrong sign beside a defect: in our first 450 or so defects, r²SCAN's hole added 0.4 to 1.0 eV at a hydroxyl, and took 0.3 to 1.0 eV from a metal with trapped electrons, 0.2 ± 0.1 from a hydride's metal and 0.1 ± 0.2 from an O beside a vacancy. Beside a charged defect that was alone, with no free carriers, the shifts would be roughly 0.2 eV higher for each positive charge and lower for each negative one, which can be 100% of them, and that isn't added. The few drawn atoms leave the zero of the shifts with a hole unsure by about 0.04 eV, or 8% of a shift of 0.5 eV. In five defects' cells, a cutoff of 600 eV or four k-points moved r²SCAN's shifts by at most 0.01 eV, or 2% of their mean size. Between gases, such shifts were within about 5% of those of PySCF with all electrons, though each metal had only two or three gases. No larger cell was tried, and no second code has repeated a film.", "lab_check": "Against hydroxyls' measured O 1s shifts in eight crystalline hydroxides and oxyhydroxides, r²SCAN's were 14% (0.16 eV) off on average, mostly too small, which passes our bar of 25%. LAK's and HSE06's were 12% off. In amorphous InGaZnO₄, ZnGa₂O₄ and ZnAl₂O₄, seven separations of O 1s from a metal's line, less the same in that metal's own oxide, were 92% (0.23 eV) off in r²SCAN, which misses that bar, though the sources themselves scatter by 0.1 to 0.3 eV. The shifts of metal–metal bonds in GaSe and InSe had the right sign and were 33% too small, but are too few for a test. No shift at a vacancy or a hydride was checked.", "series": "XPS shifts: added H atoms in amorphous In–Ga–Zn oxide (In:Ga:Zn = 2:1:2)", "cell": {"name": "cell 7, site 113", "atoms_with_no_defect": "In28 Ga14 Zn28 O91", "side_Å": 12.69, "film's_density_g/cm³": 6.03}, "charge": "−1", "hydrogen_is": "a hydroxyl", "atoms_within_4_Å_of_the_defect_or_described_below,_by_their_numbers_in_this_cell,_xyz_in_Å": "H 161: 0.00 0.00 0.00; O 110: 0.86 -0.41 -0.25; O 95: -0.55 1.93 -0.28; Zn 67: 1.30 -1.61 1.26; In 12: 1.48 1.99 -0.46; O 116: -0.68 -1.85 1.59; O 134: -2.57 -0.12 -0.77; Zn 61: -1.84 -1.95 -0.06; In 19: 0.80 -1.64 -2.20; O 148: -0.02 0.33 -2.97; In 20: -1.59 1.57 -2.06; O 120: 2.29 1.53 1.42; Zn 66: -1.15 2.48 1.48; O 113: -0.34 1.44 2.93; O 89: -1.13 -2.53 -1.77; Ga 41: 1.42 1.90 2.99; In 21: -1.96 -1.10 3.16; O 141: 2.36 2.05 -2.33; O 83: 2.48 -1.46 2.72; In 26: 3.53 -1.60 -1.22", "about_this_form": ["In r²SCAN this form's highest filled level lies over the conduction edge or within 0.3 eV of it, so in a larger cell the band may take its electrons.", "Its H is bonded as at charge +1, and metals nearby trap the two further electrons. Except in Ga-rich films with no In, such forms nearly always lie over their site's form at +1 in HSE06, even with the Fermi level at the conduction edge."], "atoms": [{"line": "O 1s of atom 110", "is": "a hydroxyl's O", "neighbours_(and_how_many_O_each_metal_has)": "Zn at 1.98 Å (4 O), In at 2.31 Å (5 O), In at 2.49 Å (5 O); H at 0.978 Å", "from_the_defect_Å": 0.98, "in_the_perfect_film": "Zn at 1.98 Å (4 O), In at 2.05 Å (4 O), In at 2.12 Å (5 O)", "moved_from_there_Å": 1.14, "initial-state_shift_in_r²SCAN_eV": 0.56, "of_which_the_change_from_the_perfect_film_eV": 0.28, "shift_with_the_hole_eV": {"r²SCAN": 0.95, "LAK": 1.05, "HSE06": 0.92}}, {"line": "In 3d of atom 26", "is": "a metal with a share of the trapped electrons", "neighbours": "O at 2.11, 2.18 and 2.25 Å; nearest metal In at 2.89 Å", "from_the_defect_Å": 4.06, "in_the_perfect_film": "O at 2.04, 2.05, 2.10 and 2.15 Å; nearest metal Ga at 2.92 Å", "moved_from_there_Å": 0.2, "s_electrons_gained_in_r²SCAN": 0.2, "initial-state_shift_in_r²SCAN_eV": 0.07, "of_which_the_change_from_the_perfect_film_eV": -0.24, "shift_with_the_hole_eV": {"r²SCAN": -0.49, "LAK": -0.51, "HSE06": -0.54}}], "other_atoms_within_4_Å": {"columns": "the atom (and its neighbours), its distance from the defect in Å, its initial-state shift in r²SCAN, and the change in that from the perfect film, in eV", "rows": ["O 95 (In2Zn) 2.03 -0.31 -0.02", "Zn 67 (4 O) 2.43 0.24 0.35", "In 12 (5 O, was 4 O) 2.52 0.02 -0.12", "O 116 (InZn3) 2.53 0.15 -0.03", "O 134 (In2GaZn) 2.68 0.41 -0.03", "Zn 61 (4 O) 2.69 0.42 0.18", "In 19 (5 O) 2.86 0.10 0.26", "O 148 (In3Zn) 2.99 0.07 -0.10", "In 20 (6 O) 3.04 -0.05 0.17", "O 120 (In2Ga) 3.09 0.29 -0.23", "Zn 66 (4 O) 3.11 0.04 -0.03", "O 113 (GaZn2, was InGaZn) 3.29 -0.20 -0.33", "O 89 (In3Zn) 3.29 -0.10 -0.11", "Ga 41 (4 O) 3.82 -0.27 -0.37", "In 21 (5 O) 3.88 0.39 -0.06", "O 141 (In2Ga) 3.90 0.10 -0.14", "O 83 (InZn2) 3.96 -0.40 0.05"]}, "initial-state_shifts_in_r²SCAN_of_the_cell's_90_O_other_than_a_hydroxyl's": {"mean_change_from_the_perfect_film_of_the_9_within_4_Å_eV": -0.1, "greatest_eV": {"here": 0.79, "at_the_same_sites_in_the_perfect_film": 0.9}, "number_over_+0.8_eV": {"here": 0, "at_the_same_sites_in_the_perfect_film": 1}}, "rough_addition_to_the_shifts_beside_the_defect_if_it_were_alone,_with_no_background_or_free_carriers,_as_a_point_charge_in_the_film's_calculated_static_permittivity_eV": -0.2, "mean_seconds_for_one_hole_on_16_vCPUs,_with_the_last_two_starting_from_r²SCAN's_orbitals": {"the start in PBEsol": 217, "r²SCAN": 434, "LAK": 556, "HSE06": 2336}, "run_times": ["r²SCAN ground state, with core levels and field gradients, in VASP, 2 runs (161 to 162 atoms): 656 to 686 s each on 16 vCPUs (AMD EPYC).", "single points with a core hole in r²SCAN, then LAK, then HSE06, in VASP, 2 runs (162 atoms): 3,491 to 3,599 s each on 16 vCPUs (AMD EPYC, Intel Xeon).", "LAK ground state, with core levels and field gradients, in VASP (162 atoms): 734 s on 16 vCPUs (Intel Xeon).", "HSE06 ground state, with core levels and field gradients, in VASP (162 atoms): 4,371 s on 16 vCPUs (Intel Xeon)."]}